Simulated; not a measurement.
{"formula": "Sr2FeGeN", "space_group": "P2_1/m", "property": "orbital make-up of the electronic states", "method": {"name": "r²SCAN, with Löwdin's projections of the states", "program": "our DFT code", "known_error": "In our tests on 61 crystals, our DFT code and VASP agreed within 0.05 eV on a centre and 1 point on a share nine times in ten, but another choice of orbitals often changes a share by 10 to 60% of itself, and typically moves a centre by 0.1 eV, or by 0.3 for an early metal's d and 0.7 for a metal's p."}, "notes": ["Our DFT code projects the states on free atoms' orbitals, made orthogonal by Löwdin's method, and our own script averages over energy, so counts and shares are approximate.", "A shell's centre is the mean energy of the middle 80% of its filled states, over all its element's atoms, and its marks are the means around their 10% and 90% points. Its count includes its share of the bonds, so a formally empty shell has one too.", "What a shell has below the lowest energy that is counted, as in the 2s bands of N, O and F, is left out, so its count can be short.", "Energies are from the Fermi level, and states are counted down to −12 eV, or −17 for Ge 4s. A shell may have gaps between its marks, so its centre is a mean and needn't be a level. Weight in a distant band can pull a mark far out, and the centre too.", "Densities of states are of both spins, and are converged to about 5%, except beside narrow peaks and in dips. Those at the Fermi level are averaged over about 0.1 eV, so beside a steep edge they take in its tail.", "The rest of the states lies in shells that aren't named, such as most elements' outer s, or in no orbital, as between the atoms. Most metals' empty p shells aren't projected on, so their neighbours' counts and shares take in part of that weight.", "The empty d shell of Sr is projected on for the shares, and not for the counts.", "The d shell of Sr is wide enough to take in part of the neighbours' states, so its weight at the Fermi level can be too high.", "The remaining notes are on the crystal's structure and ground state.", "r²SCAN can give a metal moments that are too large, or that the real one lacks, and can choose the wrong order.", "r²SCAN puts the magnetic metals Cr, Fe and Co too low in energy beside many of their compounds, so this crystal's energy above the hull may be too high."], "values": {"filled_shells": {"Fe 3d": {"electrons_per_atom": 6.5, "centre_eV": -3.02, "lower_mark_eV": -4.6, "upper_mark_eV": -1.0}, "Ge 4s": {"electrons_per_atom": 1.7, "centre_eV": -8.33, "lower_mark_eV": -8.7, "upper_mark_eV": -5.8}, "Ge 4p": {"electrons_per_atom": 3.9, "centre_eV": -1.81, "lower_mark_eV": -3.5, "upper_mark_eV": -0.5}, "N 2p": {"electrons_per_atom": 4.5, "centre_eV": -3.07, "lower_mark_eV": -4.6, "upper_mark_eV": -1.3}}, "states_at_the_fermi_level_per_eV_per_atom": 0.17, "mean_states_per_eV_per_atom_in_ranges_from_the_fermi_level": {"−1.5 to 0 eV": 0.57, "−0.3 to 0 eV": 0.21, "0 to 0.3 eV": 0.26, "0 to 1.5 eV": 0.46}, "shares_at_the_fermi_level_percent": {"Ge 4p": 34, "Sr 4d": 22, "Fe 3d": 21, "N 2p": 15, "Ge 4s": 1, "the rest": 7}, "states_at_the_fermi_level_per_eV_per_atom_of_its_element": {"Sr 4d": 0.094, "Fe 3d": 0.18, "Ge 4s": 0.01, "Ge 4p": 0.3, "N 2p": 0.13}}, "structure": {"cell": {"a": 6.604, "b": 4.069, "c": 9.204, "beta": 111.35}, "sites": [["Sr", "2e", 0.1756, 0.25, 0.3792], ["Sr", "2e", 0.7534, 0.25, 0.9697], ["Fe", "2e", 0.2324, 0.25, 0.7521], ["Ge", "2e", 0.6204, 0.25, 0.2988], ["N", "2e", 0.0266, 0.25, 0.8299]], "relaxed_in": "r²SCAN", "starting_structure": "a calculated one from the Alexandria database"}, "ground_state": {"method": "r²SCAN", "program": "our DFT code", "energy_above_hull_meV_per_atom": 73, "magnetic_order": "antiferromagnetic"}, "notes_on_the_results": {"notes": ["Within 1.5 eV of the Fermi level the density of states, per eV and atom and averaged over about 0.1 eV, is highest (1.21) at −1.20 eV. It stays above half of that from −1.73 to −1.07 eV, which reaches beyond those 1.5 eV. Within 1.5 eV of the Fermi level it is lowest (0.17) at −0.05 eV."]}, "run_times": {"this_property": ["Our DFT code, r²SCAN single point with density of states, 2 runs (10 atoms, 216 k-points, 1,408-point k-mesh for the density of states, spin-polarised): 2.4 to 3.7 min each on 16 vCPUs.", "Of these, the runs added for the analysis of the shells (methods run: r²SCAN) used 39 vCPU-minutes.", "Of these, the runs added for the analysis of the Fermi level (methods run: r²SCAN) used 59 vCPU-minutes.", "A calculation may also rest on runs that weren't added for it."]}}